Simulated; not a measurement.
{"material": "ScAu2In", "space_group": "Fm-3m (225)", "method": "Plane-wave PAW DFT in our DFT code, on a perfect, fully ordered crystal, which may really be disordered, or stable only at another pressure or temperature. The main method, r²SCAN, relaxed it at 0 K within its space group, and searched its primitive cell for a lower electronic or magnetic state. Its Fermi surface is in r²SCAN, PBEsol, LAK (the meta-GGA of Lebeda, Aschebrock and Kümmel), HSE06 and r²SCAN with spin–orbit coupling, all from that structure and any moments, with no further search. Spin–orbit coupling is left out unless it's named. The interpolated bands were cut into sheets at a row of energies, for a thermal mean at 295 K, and Chambers's formula was summed over the electrons' semiclassical orbits on them, without magnetic breakdown. Except in any section on phonons, the scattering isn't calculated. Every state is assumed to have either the same mean free path λ or the same relaxation time, whose size then cancels from the weak-field Hall coefficient. In r²SCAN, PBEsol, LAK and HSE06 the sheets are the program's coarser ones, since the run with the usual ones failed. The Hall tensors for assumed scattering in r²SCAN, PBEsol, LAK and HSE06, at 295 K, and any bands' parts of them, come instead from further runs, in which our own code summed the weak-field limit of Chambers's formula over the sheets' triangles, with no orbits. Those sheets were cut at the usual accuracy.", "definitions": "The Hall tensor R is that of E = (R B) × J, and is negative for electrons. Its mean is a third of its trace. The Hall density is 1/|eR|, from that mean, and counts the carriers only for a single round pocket. ρλ is the resistivity times an equal path, and its mean is that of the mean conductivity. The Hall mobility is the size of the mean R over the mean resistivity, so in an anisotropic metal it mixes directions. It's left out where the anisotropy is extreme, or puts it above the mobility for every choice of axes. The ballistic conductance is per area of the named plane. x lies along a, y in the plane of a and b, and z at right angles to both.", "tests": "Our tests, as shares of a Hall tensor's largest component (or of 0.5e-10 m³/C, if that is more), for assumed scattering: in the main method, finer meshes and sheets moved about 4,000 metals' tensors at 0 K by a median 0.3%, about one in 100 by over 10%, and the worst by 56%. Our own sum over the triangles stands in for the orbits where the usual sheets failed, where ρλ differs over tenfold between directions, or where the tensors at 0 and 295 K lie very far apart. In PBEsol, VASP with BoltzTraP2 repeated 131 cells of up to 8 atoms within a median 2.5% for equal paths and 5% for equal times, though a tenth were over about 20% off, and the worst 73%. The finer settings moved the mean transverse magnetoresistance at 100 T nm by a median 0.3% of itself and up to 20%, where it's over 0.001%. HSE06's k-mesh is twice as coarse as the others', and neither it nor the phonons' meshes were tested.", "lab_check": "Our Hall coefficients missed their lab check, which was fixed beforehand for equal paths. In 15 nonmagnetic compounds at room temperature, two of them silicides and none an aluminide, the main method's differed from the measured ones by a median 59%, with one sign wrong, and 5 of 14 elements' signs were wrong too. For equal times the compounds' differed by 57%, with no sign wrong. With the phonons' own scattering they differed by 39%, with no sign wrong, in the 14 that gave a value. Most of the measurements are of films or were read off figures, and three doubtful ones were left out. Other studies of three of our worst misses, which we looked for only afterwards, differ from those used by up to tenfold and lie nearer to ours, so these figures may overstate our errors up to twofold.", "series": ["Crystals in Fm-3m with 2 Au, 1 In and 1 X in the primitive cell: Hall coefficients", "Crystals in Fm-3m with 1 In, 1 Sc and 2 X in the primitive cell: Hall coefficients"], "doubts": ["Some of these results are doubtful; see the notes after them."], "with_the_phonons'_scattering": {"method": "The linearised Boltzmann equation was solved at 295 K, at each functional's own 0 K lattice and without spin–orbit coupling, with harmonic phonons and their couplings from density-functional perturbation theory. It leaves out thermal expansion, anharmonicity, defects and all other scattering. The mean free path is ρλ over the resistivity, averaged over three axes.", "doubts": ["Some of these results are doubtful; see the notes after them."], "by_method": {"r²SCAN": {"Hall_coefficient_1e-10_m3_C": 0.493, "resistivity_uohm_cm": 23.1, "mean_free_path_nm": 4.82, "Hall_mobility_cm2_V_s": 2.1, "cell_lengths_A": [6.739, 6.739, 6.739]}, "PBEsol": {"Hall_coefficient_1e-10_m3_C": 0.532, "resistivity_uohm_cm": 23.6, "mean_free_path_nm": 4.69, "Hall_mobility_cm2_V_s": 2.3, "cell_lengths_A": [6.686, 6.686, 6.686]}, "RPBE": {"Hall_coefficient_1e-10_m3_C": 0.527, "resistivity_uohm_cm": 21.1, "mean_free_path_nm": 5.39, "Hall_mobility_cm2_V_s": 2.5, "cell_lengths_A": [6.868, 6.868, 6.868]}}, "the_resistivity's_lab_check": "This method missed its lab check. At room temperature the main method differed from the measured phonon-limited resistivities of 10 compounds by a factor of 1.6 on average (7 too low). Studies of one compound can differ by 70%. It differed from 16 less certain values, most of which include defects' resistance, by a factor of 1.9 on average (15 too low).", "notes_on_the_results": {"doubts": ["In r²SCAN, PBEsol and RPBE the program warned that its phonons hadn't converged with their meshes."]}}, "Hall_coefficient_at_295_K_for_assumed_scattering_1e-10_m3_C": {"r²SCAN": {"equal_mean_free_paths": 1.05, "equal_relaxation_times": -0.136}, "PBEsol": {"equal_mean_free_paths": 1.13, "equal_relaxation_times": -0.09}, "LAK": {"equal_mean_free_paths": 0.84, "equal_relaxation_times": -0.283}, "HSE06": {"equal_mean_free_paths": 0.888, "equal_relaxation_times": -0.1}, "r²SCAN with spin–orbit coupling": {"equal_mean_free_paths": -0.299, "equal_relaxation_times": -0.836}}, "its_mean_for_equal_paths": {"sign": "The methods disagree on its sign.", "range_across_methods_1e-10_m3_C": 1.43, "as_percent_of_their_mean_size": 170.0, "equal_times_give_the_opposite_sign_in": ["r²SCAN", "PBEsol", "LAK", "HSE06"]}, "by_band_in_r²SCAN_for_equal_paths": {"about": "The bands near the Fermi level, upwards in energy, but for those with next to no part. Two that a screw axis sticks together on a face of the zone count as one.", "bands": [{"percent_of_the_conductivity": 0.5, "part_of_the_mean_Hall_coefficient_1e-10_m3_C": 0.338}, {"percent_of_the_conductivity": 59.4, "part_of_the_mean_Hall_coefficient_1e-10_m3_C": 2.61}, {"percent_of_the_conductivity": 40.2, "part_of_the_mean_Hall_coefficient_1e-10_m3_C": -1.9}]}, "magnetoresistance": {"about": "The rise of the resistivity in a field, in % and to no finer than 0.001, for equal paths. It depends only on the field times the path. A mean is over fields and currents along x, y and z. These values have no lab check.", "transverse_mean": {"r²SCAN": {"100 T nm": 1.4, "1000 T nm": 43.0}, "PBEsol": {"100 T nm": 1.5, "1000 T nm": 43.0}, "LAK": {"100 T nm": 1.5, "1000 T nm": 43.0}, "HSE06": {"100 T nm": 1.4, "1000 T nm": 43.0}, "r²SCAN with spin–orbit coupling": {"100 T nm": 1.1, "1000 T nm": 38.0}}, "longitudinal_mean": {"r²SCAN": {"100 T nm": 1.0, "1000 T nm": 14.0}, "PBEsol": {"100 T nm": 1.0, "1000 T nm": 14.0}, "LAK": {"100 T nm": 1.1, "1000 T nm": 15.0}, "HSE06": {"100 T nm": 0.97, "1000 T nm": 14.0}, "r²SCAN with spin–orbit coupling": {"100 T nm": 0.55, "1000 T nm": 15.0}}}, "Fermi_surface": {"r²SCAN": {"rho_lambda_1e-16_ohm_m2": 11.2, "mean_speed_1e5_m_s": 8.56, "ballistic_conductance_1e15_S_m2": {"(001)": 0.653, "(110)": 0.661, "(111)": 0.705}}, "PBEsol": {"rho_lambda_1e-16_ohm_m2": 11.1, "mean_speed_1e5_m_s": 8.08, "ballistic_conductance_1e15_S_m2": {"(001)": 0.654, "(110)": 0.661, "(111)": 0.705}}, "LAK": {"rho_lambda_1e-16_ohm_m2": 11.3, "mean_speed_1e5_m_s": 8.68, "ballistic_conductance_1e15_S_m2": {"(001)": 0.643, "(110)": 0.653, "(111)": 0.697}}, "HSE06": {"rho_lambda_1e-16_ohm_m2": 11.8, "mean_speed_1e5_m_s": 9.62, "ballistic_conductance_1e15_S_m2": {"(001)": 0.616, "(110)": 0.625, "(111)": 0.67}}, "r²SCAN with spin–orbit coupling": {"rho_lambda_1e-16_ohm_m2": 11.6, "mean_speed_1e5_m_s": 8.37, "ballistic_conductance_1e15_S_m2": {"(001)": 0.624, "(110)": 0.639, "(111)": 0.676}}}, "at_0_K": {"Hall_coefficient_1e-10_m3_C": {"r²SCAN": {"equal_mean_free_paths": 0.235, "equal_relaxation_times": -0.3}}, "largest_change_of_a_component_with_finer_meshes_and_sheets_in_r²SCAN": {"equal_mean_free_paths": {"1e-10_m3_C": 0.002, "percent_of_the_largest_component": 1.0}, "equal_relaxation_times": {"1e-10_m3_C": 0.002, "percent_of_the_largest_component": 0.7}}}, "copper_calculated_likewise": {"Hall_coefficient_at_295_K_1e-10_m3_C": {"with_the_phonons'_scattering": {"r²SCAN": -0.399, "PBEsol": -0.389, "RPBE": -0.477}, "equal_mean_free_paths": {"r²SCAN": -0.357, "PBEsol": -0.358, "LAK": -0.35, "HSE06": -0.375}, "equal_relaxation_times": {"r²SCAN": -0.452, "PBEsol": -0.453, "LAK": -0.444, "HSE06": -0.472}}, "transverse_magnetoresistance_at_100_T_nm_percent": {"r²SCAN": 0.027, "PBEsol": 0.027, "LAK": 0.027, "HSE06": 0.028}}, "structure_in_r²SCAN": {"conventional_cell": {"lengths_A": [6.7386, 6.7386, 6.7386], "angles_deg": [90.0, 90.0, 90.0]}, "primitive_vectors_A": [[0.0, 3.3693, 3.3693], [3.3693, 0.0, 3.3693], [3.3693, 3.3693, 0.0]], "fractional_sites": [["Sc", 0.0, 0.0, 0.0], ["Au", 0.25, 0.25, 0.25], ["Au", 0.75, 0.75, 0.75], ["In", 0.5, 0.5, 0.5]]}, "notes_on_the_results": {"doubts": ["The mean Hall coefficient's sign depends on the scattering: r²SCAN's for equal paths is the opposite of that for equal times, and so may be wrong.", "In r²SCAN its bands' parts of the mean Hall coefficient for equal paths nearly cancel, so unequal scattering could change even its sign."]}, "run_times": ["r²SCAN relaxation of the crystal, with a search for lower electronic states, in our DFT code (4 atoms): 52 s on 32 vCPUs (AMD EPYC).", "r²SCAN Fermi sheets at 295 K, with their orbits in a magnetic field, in our DFT code, in which at least one calculation stopped for want of memory: 69 s on 16 vCPUs (AMD EPYC).", "r²SCAN Fermi sheets at 295 K, with their orbits in a magnetic field, in our DFT code (4 atoms): 74 s on 16 vCPUs (AMD EPYC 9755).", "r²SCAN Fermi sheets at 0 K, with their orbits in a magnetic field, in our DFT code, 2 runs (4 atoms): 17 to 87 s each on 16 vCPUs (AMD EPYC, Intel Xeon).", "PBEsol Fermi sheets at 295 K, with their orbits in a magnetic field, in our DFT code, in which at least one calculation stopped for want of memory: 394 s on 16 vCPUs (Intel Xeon).", "PBEsol Fermi sheets at 295 K, with their orbits in a magnetic field, in our DFT code (4 atoms): 56 s on 16 vCPUs (Intel Xeon).", "LAK Fermi sheets at 295 K, with their orbits in a magnetic field, in our DFT code, in which at least one calculation stopped for want of memory: 65 s on 16 vCPUs (AMD EPYC).", "LAK Fermi sheets at 295 K, with their orbits in a magnetic field, in our DFT code (4 atoms): 28 s on 16 vCPUs (AMD EPYC).", "HSE06 Fermi sheets at 295 K, with their orbits in a magnetic field, in our DFT code, in which at least one calculation stopped for want of memory: 108 s on 16 vCPUs (Intel Xeon).", "HSE06 Fermi sheets at 295 K, with their orbits in a magnetic field, in our DFT code (4 atoms): 20 s on 16 vCPUs (AMD EPYC 9R45).", "r²SCAN with spin–orbit coupling Fermi sheets at 295 K, with their orbits in a magnetic field, in our DFT code (4 atoms): 92 s on 16 vCPUs (AMD EPYC).", "r²SCAN phonons and their Hall coefficient, in our DFT code (4 atoms): 647 s on 32 vCPUs (AMD EPYC).", "PBEsol relaxation of the crystal, with a search for lower electronic states, in our DFT code (4 atoms): 31 s on 32 vCPUs (AMD EPYC 9755).", "PBEsol phonons and their Hall coefficient, in our DFT code (4 atoms): 922 s on 32 vCPUs (Intel Xeon).", "RPBE relaxation of the crystal, with a search for lower electronic states, in our DFT code (4 atoms): 17 s on 32 vCPUs (AMD EPYC).", "RPBE phonons and their Hall coefficient, in our DFT code (4 atoms): 702 s on 32 vCPUs (AMD EPYC).", "r²SCAN Fermi sheets at 295 K, for the sum over their triangles, in our DFT code (4 atoms): 337 s on 16 vCPUs (Intel Xeon).", "PBEsol Fermi sheets at 295 K, for the sum over their triangles, in our DFT code (4 atoms): 391 s on 16 vCPUs (Intel Xeon).", "LAK Fermi sheets at 295 K, for the sum over their triangles, in our DFT code (4 atoms): 225 s on 16 vCPUs (Intel Xeon).", "HSE06 Fermi sheets at 295 K, for the sum over their triangles, in our DFT code (4 atoms): 259 s on 16 vCPUs (Intel Xeon)."]}